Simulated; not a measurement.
{"subject": "A step of wet etching: the Ge–Ge bond of Ge(GeH₃)F₂–GeH₃, attacked in water by water, with 3 further water molecules", "context": "The cluster is a free molecule that stands for one site of germanium, with no lattice to hold it. The etchant is met in rinses and every aqueous bath. Clusters and etchants are crossed systematically, so this needn't be a workable etch, and one step's rate isn't a film's etch rate.", "cluster_smiles": "[F][Ge:1]([F])([GeH3])[GeH3:2]", "etchant_smiles": "[OH2:3]", "numbered_atoms": "1 is the centre, 2 leaves it, and 3 or an atom like it attacks. Protons on N, O, S and halogens are free to move, so the names are of the starting forms.", "total_charge": 0, "method": {"search": "A learned potential (OrbMol-v2), with a correction for the solvent that we fitted to DFT, searched at random for the complexes, intermediates and saddles, with protons passing directly or by way of the other molecules. It kept only paths on which the named etchant breaks the named bond, though a water may bind the centre too, and which leave the cluster's other bonds whole. So an attack by another of the molecules, on another bond or on a capping group may be faster. Most of that search ran on a quicker network that we taught to copy the potential, which then refined the lowest. All structures are closed shells, so no path by way of radicals, or of the solid's own electrons and holes, was searched.", "structures_and_vibrations": "B3LYP-D4 in PySCF, in a C-PCM continuum of water with SMD's radii (but at least 2 Å for metals), then converged the lowest candidates, followed each saddle downhill to both its ends by relaxations in short steps, and gave the vibrations, by differences of its forces. Its basis is def2-SVP on H to F, and def2-TZVP on heavier atoms without the main groups' f functions, with diffuse functions on N, chalcogens and halogens. Every structure, vibration and energy here is from DFT or beyond. ", "energies": "Final energies are single points by PySCF, in the def2-TZVPD basis with density fitting, in SMD's continuum of water at 25 °C, with SMD18's radii for Br and I and at least 2 Å for each metal. Elements past Kr have def2's scalar-relativistic core potentials, and there is no other relativity, no spin–orbit coupling and no counterpoise correction. The second continuum is C-PCM, with 1.2 times the van der Waals radii (1.32 Å for H, and at least 2.4 Å for metals) and no surface tensions. The values in a vacuum are on the same structures. There most ions with two or more negative charges don't bind their last electrons, which only the basis holds in. CCSD(T) is a composite estimate of its basis limit in a vacuum, with ωB97M-V's solvation energy added: Hartree–Fock in quadruple zeta, MP2's correlation extrapolated from triple and quadruple zeta (both by PySCF), and Psi4's DLPNO-CCSD(T) less its local MP2 in triple zeta, with its normal cut-offs, but for a tight one on pairs and looser ones on triples. The bases are jun-cc-pV(n+d)Z for H, B to F and Al to Cl, cc-pwCVnZ for the d block, and aug-cc-pwCVnZ less its highest diffuse shell for the heavier p block, with core potentials from Cu on. The d block's outer cores and the heavier p block's d shells are correlated, and other cores are frozen. On 14 small reactions of ours, the local approximation was 0.014 eV (0.6% of their mean size) from canonical CCSD(T) on average, and at most 0.04 eV (3%), and bound every complex a little too weakly.", "charges_and_bond_orders": "Charges, Wiberg's bond orders (both in intrinsic atomic orbitals) and frontier levels are ωB97M-V's in SMD. Atoms are numbered by their lines in that point's own structure, and angles are in degrees.", "free_energies": "A free energy adds to each method's energy the zero-point and thermal terms of a rigid rotor and harmonic oscillator, with Grimme's free-rotor entropy for soft modes, at 1 mol/L. Each state is the lowest arrangement that was found for it, with no symmetry number or entropy of conformers, so values are for one bond. Changes of conformer and of hydrogen bonds, the moves of protons away from an intermediate's centre or within the reactants' and products' complexes, and a metal's uptake of water are all taken to be fast.", "barriers_and_rates": "The barrier is the largest rise in free energy along the path, from the separate reactants, their complex, or any intermediate that is reached before that rise's top. B3LYP-D4, with estimated thermal terms, judges which minima off the path are so reached. But where such a minimum seemed deep enough to raise the barrier, and its way in lay within about 30 kJ/mol of that top, ωB97M-V at 25 °C settles it for all methods. Every method's barrier is along the path that is lowest by ωB97M-V, which needn't be its own lowest. Rates are Eyring's, with no tunnelling or recrossing. The continuum is that of pure water at 25 °C at every temperature, which is a rough stand-in for a hot or concentrated bath, and its own entropy is counted in the energy. Bringing molecules together costs a gas's entropy here, so a barrier from the separate reactants probably grows too fast with temperature, by roughly 15 kJ/mol in 100 K, and these rates give no reliable activation energy."}, "known_errors": "These calculations missed their check against measurements, in every method. On 31 measured rates of molecules in water, ωB97M-V's barriers are 13 kJ/mol (17%) off on average, which is over a hundredfold in rate. It orders 49 of 53 clearly different pairs of molecules' rates rightly, but its differences are about as far off as the measured ones are large. Against 19 etch rates of Si, Ge and their compounds, each taken as one site's barrier, it's 27 kJ/mol (30%) off, and orders only 16 of 21 clear pairs rightly, so it doesn't predict selectivities. Its 22 activation energies are 30 kJ/mol (51%) too low on average. No molecule tested an oxidation, fluoride's attack on Si, or any bond of Si or Ge but Si–O, and nothing tested HfO₂, ZrO₂, a low-k film or any III–V compound but AlN. For bonds of Ge, ωB97M-V rightly makes SiGe slower than Si in TMAH, but with a barrier 40 kJ/mol (46%) too high. That of Ge in H₂O₂ is 57 (83%) too high, which wrongly makes it slower than Si there, though it really etches far faster. In our own tests, three new searches in place of the one, with an earlier and less thorough way of following them up, moved 102 barriers by 4 kJ/mol (6%) on average, 13 of them by over 10, and by at most 26. Converging and vibrating the structures again in a triple-zeta basis on every atom moved 21 smaller cases' barriers by 1.2 kJ/mol (1.4%) on average, and by at most 4. The forces leave out the grid's response. Adding it, on a finer grid, moved 34 structures' free energies by 0.3 kJ/mol on average (0.4% of a typical barrier), and by at most 3.", "separate_reactants": {"about": "The zero of every level is the cluster alone at 1 mol/L, and the etchant together with its waters at 13.8 mol/L, which is pure water's 55.3 shared among such clusters, each in the continuum.", "cluster": {"centre": "Ge2", "centre's_charge": 1.03, "centre's_neighbours": [{"atoms": "Ge2–Ge5", "group": "GeH₃, which leaves", "length_ang": 2.455, "bond_order": 0.93, "charge": 0.29}, {"atoms": "Ge2–F1", "group": "F", "length_ang": 1.807, "bond_order": 0.6, "charge": -0.6, "hydrogen_bonds_accepted": 0, "angle_from_the_leaving_atom": 106}, {"atoms": "Ge2–F3", "group": "F", "length_ang": 1.807, "bond_order": 0.6, "charge": -0.6, "hydrogen_bonds_accepted": 0, "angle_from_the_leaving_atom": 107}, {"atoms": "Ge2–Ge4", "group": "GeH₃", "length_ang": 2.455, "bond_order": 0.93, "charge": 0.29, "angle_from_the_leaving_atom": 129}], "highest_filled_eV": -9.364, "lowest_empty_eV": 0.844}, "etchant_with_its_waters": {"molecules": "4 H₂O", "highest_filled_eV": -11.552}}, "mechanism": "direct: no adduct of the new group was found to lie on the path", "lowest_path_found": [{"point": "the reactants' complex", "molecules": "Ge₃H₆F₂ + 4 H₂O", "free_energy_at_25_C_kJ_per_mol": {"ωB97M-V": 22.8, "PBE0-D3(BJ)": 21.4, "r²SCAN-D4": 20.6, "LC-ωPBE-D3(BJ)": 25.6, "ωB97M-V in C-PCM": 33.1}, "energy_without_thermal_terms_by_ωB97M-V_kJ_per_mol": -26.7, "centre": "Ge2", "centre's_charge": 1.0, "centre's_neighbours": [{"atoms": "Ge2–Ge5", "group": "GeH₃, which leaves", "length_ang": 2.456, "bond_order": 0.93, "charge": 0.32}, {"atoms": "Ge2–F1", "group": "F", "length_ang": 1.818, "bond_order": 0.59, "charge": -0.57, "hydrogen_bonds_accepted": 1, "angle_from_the_leaving_atom": 105}, {"atoms": "Ge2–F3", "group": "F", "length_ang": 1.817, "bond_order": 0.59, "charge": -0.58, "hydrogen_bonds_accepted": 1, "angle_from_the_leaving_atom": 106}, {"atoms": "Ge2–Ge4", "group": "GeH₃", "length_ang": 2.459, "bond_order": 0.93, "charge": 0.3, "angle_from_the_leaving_atom": 131}]}, {"point": "saddle 1", "what": "Between the two ends of its descents, Ge2–O7 forms, Ge2–Ge5 breaks and H22 moves from O7 to O8.", "unstable_mode_per_cm": "60i", "that_mode_mostly_changes": ["Ge2–Ge5"], "free_energy_at_25_C_kJ_per_mol": {"ωB97M-V": 143.7, "PBE0-D3(BJ)": 140.4, "r²SCAN-D4": 133.4, "LC-ωPBE-D3(BJ)": 158.7, "ωB97M-V in C-PCM": 152.3}, "energy_without_thermal_terms_by_ωB97M-V_kJ_per_mol": 98.9, "centre": "Ge2", "centre's_charge": 1.4, "centre's_neighbours": [{"atoms": "Ge2–Ge5", "group": "GeH₃, which leaves", "length_ang": 3.613, "bond_order": 0.09, "charge": -0.37}, {"atoms": "Ge2–F1", "group": "F", "length_ang": 1.784, "bond_order": 0.62, "charge": -0.58, "hydrogen_bonds_accepted": 0, "angle_from_the_leaving_atom": 163}, {"atoms": "Ge2–F3", "group": "F", "length_ang": 1.8, "bond_order": 0.59, "charge": -0.56, "hydrogen_bonds_accepted": 1, "angle_from_the_leaving_atom": 82}, {"atoms": "Ge2–Ge4", "group": "GeH₃", "length_ang": 2.448, "bond_order": 0.9, "charge": 0.35, "angle_from_the_leaving_atom": 82}, {"atoms": "Ge2–O7", "group": "OH", "length_ang": 1.802, "bond_order": 0.75, "charge": -0.81, "hydrogen_bonds_accepted": 1, "angle_from_the_leaving_atom": 67}]}, {"point": "intermediate 1", "what": "an intermediate with the bond broken and a new group on the centre", "molecules": "Ge₂H₄OF₂ + GeH₃⁻ + H₃O⁺ + 2 H₂O", "free_energy_at_25_C_kJ_per_mol": {"ωB97M-V": 133.4, "PBE0-D3(BJ)": 129.0, "r²SCAN-D4": 121.2, "LC-ωPBE-D3(BJ)": 144.9, "ωB97M-V in C-PCM": 144.4}, "energy_without_thermal_terms_by_ωB97M-V_kJ_per_mol": 92.6, "centre": "Ge2", "centre's_charge": 1.44, "centre's_neighbours": [{"atoms": "Ge2–Ge5", "group": "GeH₃, which leaves", "length_ang": 4.325, "bond_order": 0, "charge": -0.31}, {"atoms": "Ge2–F1", "group": "F", "length_ang": 1.778, "bond_order": 0.63, "charge": -0.58, "hydrogen_bonds_accepted": 0, "angle_from_the_leaving_atom": 151}, {"atoms": "Ge2–F3", "group": "F", "length_ang": 1.796, "bond_order": 0.59, "charge": -0.57, "hydrogen_bonds_accepted": 1, "angle_from_the_leaving_atom": 105}, {"atoms": "Ge2–Ge4", "group": "GeH₃", "length_ang": 2.452, "bond_order": 0.9, "charge": 0.34, "angle_from_the_leaving_atom": 72}, {"atoms": "Ge2–O6", "group": "OH", "length_ang": 1.786, "bond_order": 0.79, "charge": -0.82, "hydrogen_bonds_accepted": 1, "angle_from_the_leaving_atom": 56}]}, {"point": "saddle 2", "what": "Between the two ends of its descents, H20 moves from O8 to Ge5.", "unstable_mode_per_cm": "719i", "that_mode_mostly_changes": ["O8–H20", "Ge5–H20"], "free_energy_at_25_C_kJ_per_mol": {"ωB97M-V": 129.3, "PBE0-D3(BJ)": 123.5, "r²SCAN-D4": 113.9, "LC-ωPBE-D3(BJ)": 137.1, "ωB97M-V in C-PCM": 142.4}, "energy_without_thermal_terms_by_ωB97M-V_kJ_per_mol": 94.0, "note": "By ωB97M-V, with the thermal terms, it lies under a neighbouring minimum, and so is no barrier from that side.", "centre": "Ge2", "centre's_charge": 1.44, "centre's_neighbours": [{"atoms": "Ge2–Ge5", "group": "GeH₃, which leaves", "length_ang": 4.325, "bond_order": 0, "charge": -0.19}, {"atoms": "Ge2–F1", "group": "F", "length_ang": 1.796, "bond_order": 0.59, "charge": -0.57, "hydrogen_bonds_accepted": 1, "angle_from_the_leaving_atom": 106}, {"atoms": "Ge2–F3", "group": "F", "length_ang": 1.778, "bond_order": 0.63, "charge": -0.58, "hydrogen_bonds_accepted": 0, "angle_from_the_leaving_atom": 150}, {"atoms": "Ge2–Ge4", "group": "GeH₃", "length_ang": 2.451, "bond_order": 0.9, "charge": 0.34, "angle_from_the_leaving_atom": 72}, {"atoms": "Ge2–O6", "group": "OH", "length_ang": 1.786, "bond_order": 0.79, "charge": -0.82, "hydrogen_bonds_accepted": 1, "angle_from_the_leaving_atom": 56}], "other_changing_bonds": [{"atoms": "Ge5–H20", "length_ang": 1.941, "bond_order": 0.45}, {"atoms": "O8–H20", "length_ang": 1.166, "bond_order": 0.47}], "other_imaginary_modes_counted_as_real_per_cm": ["21i"]}, {"point": "the products' complex", "molecules": "Ge₂H₄OF₂ + GeH₄ + 3 H₂O", "free_energy_at_25_C_kJ_per_mol": {"ωB97M-V": 6.1, "PBE0-D3(BJ)": 16.1, "r²SCAN-D4": 6.3, "LC-ωPBE-D3(BJ)": 5.9, "ωB97M-V in C-PCM": 16.7}, "energy_without_thermal_terms_by_ωB97M-V_kJ_per_mol": -33.6, "centre": "Ge2", "centre's_charge": 1.44, "centre's_neighbours": [{"atoms": "Ge2–Ge5", "group": "GeH₄, which leaves", "length_ang": 4.375, "bond_order": 0, "charge": 0.38}, {"atoms": "Ge2–F1", "group": "F", "length_ang": 1.785, "bond_order": 0.61, "charge": -0.59, "hydrogen_bonds_accepted": 0}, {"atoms": "Ge2–F3", "group": "F", "length_ang": 1.784, "bond_order": 0.61, "charge": -0.59, "hydrogen_bonds_accepted": 0}, {"atoms": "Ge2–Ge4", "group": "GeH₃", "length_ang": 2.448, "bond_order": 0.9, "charge": 0.32}, {"atoms": "Ge2–O6", "group": "OH", "length_ang": 1.774, "bond_order": 0.81, "charge": -0.85, "hydrogen_bonds_accepted": 1}]}], "barrier": {"at_25_C_kJ_per_mol": {"ωB97M-V": 143.7, "PBE0-D3(BJ)": 140.4, "r²SCAN-D4": 133.4, "LC-ωPBE-D3(BJ)": 158.7, "ωB97M-V in C-PCM": 152.3}, "range_over_the_methods_kJ_per_mol": 25.3, "that_range_as_percent_of_ωB97M-V's_barrier": 18, "by_ωB97M-V_it_runs": "from the separate reactants to saddle 1", "its_parts_by_ωB97M-V_kJ_per_mol": {"energy_in_a_vacuum": 125.9, "the_continuum": -27.0, "zero_point_energy": -0.1, "thermal_enthalpy": -1.2, "minus_T_times_entropy": 46.1}, "the_same_rise_by_the_structures'_B3LYP-D4_kJ_per_mol": 157.1}, "rates": [{"celsius": 25, "barrier_by_ωB97M-V_kJ_per_mol": 143.7, "log10_of_the_rate_per_second_in_pure_water": {"ωB97M-V": -12.4, "PBE0-D3(BJ)": -11.8, "r²SCAN-D4": -10.6, "LC-ωPBE-D3(BJ)": -15.0, "ωB97M-V in C-PCM": -13.9}}, {"celsius": 80, "barrier_by_ωB97M-V_kJ_per_mol": 152.9, "log10_of_the_rate_per_second_in_pure_water": {"ωB97M-V": -9.7, "PBE0-D3(BJ)": -9.3, "r²SCAN-D4": -8.2, "LC-ωPBE-D3(BJ)": -12.0, "ωB97M-V in C-PCM": -11.0}}, {"celsius": 160, "barrier_by_ωB97M-V_kJ_per_mol": 166.5, "log10_of_the_rate_per_second_in_pure_water": {"ωB97M-V": -7.1, "PBE0-D3(BJ)": -6.7, "r²SCAN-D4": -5.9, "LC-ωPBE-D3(BJ)": -8.9, "ωB97M-V in C-PCM": -8.2}}], "another_path": {"mechanism": "associative: the centre takes a new group, and the bond breaks afterwards", "points": ["the reactants' complex", {"point": "saddle 3", "what": "Between the two ends of its descents, Ge2–O6 forms, H17 moves from O6 to O7 and H18 moves from O7 to O9.", "unstable_mode_per_cm": "548i", "that_mode_mostly_changes": ["O7–H18", "O9–H18"], "free_energy_at_25_C_kJ_per_mol": {"ωB97M-V": 69.0, "PBE0-D3(BJ)": 62.7, "r²SCAN-D4": 52.5, "LC-ωPBE-D3(BJ)": 65.6, "ωB97M-V in C-PCM": 71.2}, "energy_without_thermal_terms_by_ωB97M-V_kJ_per_mol": 25.8, "centre": "Ge2", "centre's_charge": 1.0, "centre's_neighbours": [{"atoms": "Ge2–Ge5", "group": "GeH₃, which leaves", "length_ang": 2.444, "bond_order": 0.93, "charge": 0.26}, {"atoms": "Ge2–F1", "group": "F", "length_ang": 1.858, "bond_order": 0.52, "charge": -0.58, "hydrogen_bonds_accepted": 1, "angle_from_the_leaving_atom": 112}, {"atoms": "Ge2–F3", "group": "F", "length_ang": 1.973, "bond_order": 0.39, "charge": -0.7, "hydrogen_bonds_accepted": 0, "angle_from_the_leaving_atom": 88}, {"atoms": "Ge2–Ge4", "group": "GeH₃", "length_ang": 2.442, "bond_order": 0.93, "charge": 0.26, "angle_from_the_leaving_atom": 133}, {"atoms": "Ge2–O6", "group": "OH", "length_ang": 1.978, "bond_order": 0.52, "charge": -0.86, "hydrogen_bonds_accepted": 1, "angle_from_the_leaving_atom": 97}], "other_changing_bonds": [{"atoms": "O6–H17", "length_ang": 1.484, "bond_order": 0.22}, {"atoms": "O7–H17", "length_ang": 1.046, "bond_order": 0.62}, {"atoms": "O7–H18", "length_ang": 1.247, "bond_order": 0.39}, {"atoms": "O9–H18", "length_ang": 1.174, "bond_order": 0.45}]}, {"point": "intermediate 2", "what": "an adduct", "molecules": "Ge₃H₇OF₂⁻ + H₃O⁺ + 2 H₂O", "free_energy_at_25_C_kJ_per_mol": {"ωB97M-V": 43.3, "PBE0-D3(BJ)": 38.9, "r²SCAN-D4": 31.1, "LC-ωPBE-D3(BJ)": 39.6, "ωB97M-V in C-PCM": 45.3}, "energy_without_thermal_terms_by_ωB97M-V_kJ_per_mol": -9.4, "centre": "Ge2", "centre's_charge": 1.0, "centre's_neighbours": [{"atoms": "Ge2–Ge5", "group": "GeH₃, which leaves", "length_ang": 2.444, "bond_order": 0.93, "charge": 0.25}, {"atoms": "Ge2–F1", "group": "F", "length_ang": 2.009, "bond_order": 0.35, "charge": -0.65, "hydrogen_bonds_accepted": 1, "angle_from_the_leaving_atom": 92}, {"atoms": "Ge2–F3", "group": "F", "length_ang": 1.938, "bond_order": 0.42, "charge": -0.69, "hydrogen_bonds_accepted": 0, "angle_from_the_leaving_atom": 92}, {"atoms": "Ge2–Ge4", "group": "GeH₃", "length_ang": 2.441, "bond_order": 0.93, "charge": 0.27, "angle_from_the_leaving_atom": 130}, {"atoms": "Ge2–O6", "group": "OH", "length_ang": 1.865, "bond_order": 0.65, "charge": -0.81, "hydrogen_bonds_accepted": 1, "angle_from_the_leaving_atom": 115}]}, {"point": "saddle 4", "what": "Between the two ends of its descents, Ge2–Ge5 breaks.", "unstable_mode_per_cm": "53i", "that_mode_mostly_changes": ["Ge2–Ge5"], "free_energy_at_25_C_kJ_per_mol": {"ωB97M-V": 148.6, "PBE0-D3(BJ)": 146.8, "r²SCAN-D4": 137.4, "LC-ωPBE-D3(BJ)": 165.5, "ωB97M-V in C-PCM": 162.0}, "energy_without_thermal_terms_by_ωB97M-V_kJ_per_mol": 98.7, "centre": "Ge2", "centre's_charge": 1.39, "centre's_neighbours": [{"atoms": "Ge2–Ge5", "group": "GeH₃, which leaves", "length_ang": 3.644, "bond_order": 0.08, "charge": -0.38}, {"atoms": "Ge2–F1", "group": "F", "length_ang": 1.796, "bond_order": 0.6, "charge": -0.56, "hydrogen_bonds_accepted": 1, "angle_from_the_leaving_atom": 159}, {"atoms": "Ge2–F3", "group": "F", "length_ang": 1.797, "bond_order": 0.59, "charge": -0.56, "hydrogen_bonds_accepted": 1, "angle_from_the_leaving_atom": 78}, {"atoms": "Ge2–Ge4", "group": "GeH₃", "length_ang": 2.452, "bond_order": 0.9, "charge": 0.36, "angle_from_the_leaving_atom": 87}, {"atoms": "Ge2–O7", "group": "OH", "length_ang": 1.801, "bond_order": 0.75, "charge": -0.81, "hydrogen_bonds_accepted": 1, "angle_from_the_leaving_atom": 65}]}, "intermediate 1", "saddle 2", "the products' complex"], "barrier_at_25_C_kJ_per_mol": {"ωB97M-V": 148.6, "PBE0-D3(BJ)": 146.8, "r²SCAN-D4": 137.4, "LC-ωPBE-D3(BJ)": 165.5, "ωB97M-V in C-PCM": 162.0}}, "other_minima": [{"point": "intermediate 3", "what": "an adduct", "molecules": "Ge₃H₈OF₂ + 3 H₂O", "free_energy_at_25_C_kJ_per_mol": {"ωB97M-V": 17.4, "PBE0-D3(BJ)": 23.7, "r²SCAN-D4": 17.0, "LC-ωPBE-D3(BJ)": 20.6, "ωB97M-V in C-PCM": 15.3}, "energy_without_thermal_terms_by_ωB97M-V_kJ_per_mol": -27.7, "centre": "Ge2", "centre's_charge": 0.98, "centre's_neighbours": [{"atoms": "Ge2–Ge5", "group": "GeH₃, which leaves", "length_ang": 2.451, "bond_order": 0.93, "charge": 0.28}, {"atoms": "Ge2–F1", "group": "F", "length_ang": 1.803, "bond_order": 0.6, "charge": -0.59, "hydrogen_bonds_accepted": 0, "angle_from_the_leaving_atom": 114}, {"atoms": "Ge2–F3", "group": "F", "length_ang": 1.869, "bond_order": 0.51, "charge": -0.61, "hydrogen_bonds_accepted": 1, "angle_from_the_leaving_atom": 99}, {"atoms": "Ge2–Ge4", "group": "GeH₃", "length_ang": 2.445, "bond_order": 0.94, "charge": 0.3, "angle_from_the_leaving_atom": 131}, {"atoms": "Ge2–O7", "group": "OH₂", "length_ang": 2.502, "bond_order": 0.17, "charge": -0.76, "hydrogen_bonds_accepted": 0, "angle_from_the_leaving_atom": 84}]}], "net_reaction": {"about": "That bond's reaction with the neutral reagent, between separate molecules in the continuum with no explicit water, each at 1 mol/L but for water, which is pure. Against eight measured equilibria, ωB97M-V's net reactions are 28 kJ/mol (109%) too favourable for the four in which HF replaces a borate's OH, and 6 (47%) off on average for the rest.", "smiles": "O + [F][Ge]([F])([GeH3])[GeH3] >> [GeH4] + [OH][Ge]([F])([F])[GeH3]", "free_energy_at_25_C_kJ_per_mol": {"ωB97M-V": -24.4, "PBE0-D3(BJ)": -12.7, "r²SCAN-D4": -24.2, "LC-ωPBE-D3(BJ)": -21.0, "CCSD(T)": -20.1, "ωB97M-V in C-PCM": -26.5}, "energy_without_thermal_terms_by_ωB97M-V_kJ_per_mol": -4.3}, "other_saddles_or_held_points": {"about": "These are the structures' own B3LYP-D4 energies, with no thermal terms, above the reactants' complex. None is on the paths above.", "list": [{"between": ["intermediate 3", "intermediate 2"], "is_a_saddle": true, "energy_kJ_per_mol": 23.4, "changing_bonds_ang": ["O–H 1.15", "O–H 1.27"]}, {"between": ["intermediate 3", "intermediate 1"], "is_a_saddle": true, "energy_kJ_per_mol": 143.2, "changing_bonds_ang": ["Ge–Ge 3.60", "O–H 1.06", "O–H 1.44"]}, {"between": ["the products' complex", "intermediate 3"], "is_a_saddle": true, "energy_kJ_per_mol": 153.1, "changing_bonds_ang": ["Ge–Ge 3.38", "Ge–H 2.27", "O–H 1.56"]}]}, "starts_in_the_search": 8677, "series": ["Ge–GeH₃, with F or GeH₃ on the centre, in which what changes is the number of GeH₃ groups on the centre", "Ge(GeH₃)–GeH₃, with H or F on the centre, in which what changes is the number of F groups on the centre", "Ge(GeH₃)–GeH₃, with OH or F on the centre, in which what changes is the number of F groups on the centre", "MF₂ with two M′H₃ groups, one of which leaves, in which what changes is the elements M and M′", "Ge(GeH₃)F₂–GeH₃ with each etchant"], "structures_ang": {"the separate cluster": ["F -1.348 -1.627 0.920", "Ge -0.635 -0.184 0.097", "F -2.189 0.603 -0.383", "Ge 0.339 1.225 1.854", "Ge 0.407 -1.009 -1.967", "H 1.522 0.460 2.466", "H 0.814 2.527 1.192", "H -0.747 1.502 2.905", "H 0.814 0.211 -2.806", "H 1.641 -1.832 -1.566", "H -0.620 -1.877 -2.711"], "the reactants' complex": ["F -0.981 -1.228 1.507", "Ge -1.905 -0.370 0.198", "F -1.266 -1.343 -1.197", "Ge -0.895 1.864 0.001", "Ge -4.240 -1.074 0.486", "O 2.823 1.309 0.972", "O 1.570 -1.513 -1.384", "O 1.837 -1.254 1.359", "O 2.821 0.898 -1.754", "H 0.097 1.830 -1.167", "H -2.033 2.861 -0.261", "H -0.193 2.167 1.332", "H -4.254 -2.609 0.539", "H -5.035 -0.545 -0.717", "H -4.745 -0.460 1.799", "H 2.152 -0.319 1.319", "H 2.132 1.963 1.158", "H 1.703 -1.512 -0.404", "H 0.602 -1.451 -1.484", "H 0.883 -1.197 1.550", "H 2.856 1.249 -0.015", "H 2.369 0.017 -1.721", "H 3.702 0.718 -2.117"], "saddle 1": ["F -3.284 0.292 0.062", "Ge -1.669 0.751 -0.541", "F -1.192 -0.879 -1.136", "Ge -1.732 2.481 -2.272", "Ge 1.887 1.332 -0.805", "O 2.361 -1.231 1.948", "O -0.850 0.923 1.055", "O -0.180 -1.271 2.294", "O -1.245 -2.969 0.694", "H -3.188 2.561 -2.744", "H -0.769 1.990 -3.353", "H -1.254 3.748 -1.560", "H 2.992 0.387 -0.114", "H 2.900 2.535 -1.068", "H 2.055 0.667 -2.246", "H 2.728 -2.094 1.696", "H 2.559 -0.639 1.190", "H -1.270 -2.399 -0.101", "H 0.060 1.244 0.809", "H -0.577 -2.015 1.706", "H 0.841 -1.289 2.162", "H -0.495 -0.403 1.868", "H -0.680 -3.722 0.455"], "intermediate 1": ["F 2.997 0.513 -2.262", "Ge 1.496 0.580 -1.312", "F 2.259 0.891 0.284", "Ge -0.117 2.311 -1.957", "Ge -2.468 -0.904 -0.420", "O 1.083 -1.154 -1.197", "O -0.647 -0.833 2.201", "O 0.430 1.517 2.302", "O 1.314 -2.256 1.327", "H -1.037 2.441 -0.744", "H -0.809 1.763 -3.205", "H 0.734 3.555 -2.222", "H -1.575 -1.299 -1.695", "H -3.603 -1.982 -0.706", "H -3.195 0.317 -1.128", "H 0.836 1.719 3.160", "H 1.321 -1.951 0.388", "H -0.250 0.106 2.279", "H -1.316 -0.816 1.382", "H 0.121 -1.292 -1.348", "H 1.175 1.426 1.676", "H 1.126 -3.207 1.292", "H 0.124 -1.445 1.904"], "saddle 2": ["F 0.199 1.510 2.020", "Ge 0.454 1.993 0.309", "F 0.319 3.749 0.551", "Ge 2.582 1.197 -0.612", "Ge -0.339 -1.527 -2.075", "O -1.133 1.617 -0.417", "O -2.772 0.056 1.195", "O -1.140 -1.988 0.889", "O 0.964 -1.201 2.290", "H 2.469 1.416 -2.121", "H 3.649 2.067 0.057", "H 2.649 -0.276 -0.209", "H 1.155 -1.623 -2.576", "H -0.618 -0.031 -2.546", "H -1.048 -2.254 -3.286", "H -1.032 1.019 -1.188", "H -2.291 0.698 0.624", "H -3.637 -0.068 0.773", "H -1.815 -1.249 1.036", "H -0.823 -1.874 -0.228", "H -0.328 -1.731 1.430", "H 1.751 -1.258 1.723", "H 0.785 -0.243 2.361"], "the products' complex": ["F 2.038 -3.504 0.153", "Ge 1.515 -1.805 -0.006", "F 2.310 -1.183 1.465", "Ge 2.247 -0.751 -2.091", "Ge 0.401 2.419 -0.253", "O -0.188 -1.899 0.483", "O -2.806 0.901 1.069", "O -1.050 -0.464 2.690", "O -1.878 -0.540 -1.069", "H 3.264 -1.717 -2.705", "H 2.857 0.591 -1.685", "H 0.977 -0.603 -2.932", "H -0.723 3.231 0.417", "H 1.647 3.309 -0.416", "H -0.067 1.940 -1.637", "H -0.799 -1.416 -0.152", "H -2.207 0.470 1.727", "H -2.509 1.824 1.029", "H 0.748 1.205 0.621", "H -0.683 -1.045 1.984", "H -1.475 -1.067 3.319", "H -1.364 0.049 -1.643", "H -2.253 0.053 -0.368"], "saddle 3": ["F -1.629 0.102 -0.545", "Ge -0.152 -0.904 -1.053", "F -1.233 -2.444 -0.461", "Ge 1.401 -1.374 0.772", "Ge -0.352 -1.754 -3.335", "O 0.769 0.783 -1.518", "O 0.887 2.498 0.333", "O -0.555 0.559 3.644", "O -1.165 1.812 1.407", "H 2.322 -0.179 1.083", "H 2.272 -2.586 0.384", "H 0.609 -1.748 2.042", "H 0.275 -0.792 -4.365", "H 0.358 -3.119 -3.429", "H -1.843 -1.953 -3.673", "H 0.414 1.182 -2.329", "H 0.877 1.831 -0.473", "H -0.164 2.203 0.936", "H 0.809 3.392 -0.038", "H -1.327 0.329 4.185", "H -0.144 -0.294 3.423", "H -0.956 1.318 2.260", "H -1.472 1.137 0.749"], "intermediate 2": ["F 1.834 0.007 0.608", "Ge 0.433 -1.372 0.194", "F -0.883 -2.634 -0.461", "Ge 2.094 -3.077 0.736", "Ge -1.206 -0.268 1.632", "O 0.515 -0.700 -1.544", "O -0.085 1.743 -1.778", "O -2.639 1.971 -1.334", "O 1.311 2.517 0.214", "H 1.508 -4.498 0.625", "H 3.288 -2.947 -0.232", "H 2.602 -2.855 2.174", "H -1.465 -1.141 2.878", "H -0.733 1.124 2.092", "H -2.540 -0.119 0.869", "H -0.062 -1.248 -2.101", "H -2.917 2.881 -1.139", "H 0.430 2.160 -0.988", "H 0.136 0.723 -1.721", "H -2.869 1.462 -0.537", "H -1.077 1.853 -1.594", "H 0.766 2.837 0.949", "H 1.557 1.581 0.458"], "saddle 4": ["F 2.130 -0.796 1.391", "Ge 0.565 -1.133 0.579", "F 1.007 -0.415 -1.008", "Ge -0.001 -3.517 0.479", "Ge -2.713 -0.483 -0.874", "O 2.916 1.927 1.151", "O -0.409 0.118 1.431", "O -0.112 2.080 -1.675", "O 0.434 2.494 0.797", "H -0.390 -3.757 -0.980", "H 1.264 -4.266 0.909", "H -1.167 -3.670 1.458", "H -2.663 0.872 -1.737", "H -4.306 -0.558 -0.825", "H -2.553 -1.448 -2.134", "H 1.449 2.364 0.894", "H 2.841 0.956 1.241", "H -1.312 0.040 1.009", "H 0.049 1.623 1.153", "H 0.334 1.211 -1.706", "H -1.061 1.846 -1.718", "H 3.482 2.068 0.375", "H 0.216 2.444 -0.209"], "intermediate 3": ["F 1.658 0.033 0.215", "Ge 0.403 -1.217 -0.123", "F 1.029 -1.414 -1.873", "Ge 1.088 -3.315 0.927", "Ge -1.823 -0.314 -0.610", "O 0.634 2.915 -0.652", "O -0.109 -0.514 2.223", "O 0.713 1.180 -2.838", "O -0.044 2.190 1.926", "H 1.447 -4.335 -0.167", "H 2.310 -3.022 1.813", "H -0.083 -3.829 1.779", "H -2.820 -1.063 0.290", "H -2.138 -0.584 -2.091", "H -1.863 1.190 -0.313", "H 0.630 2.271 -1.400", "H 0.117 3.670 -0.970", "H -0.994 -0.781 2.513", "H -0.136 0.478 2.161", "H -0.139 1.188 -3.300", "H 0.858 0.241 -2.604", "H 0.158 2.419 0.985", "H -0.896 2.613 2.108"]}, "run_times": ["search by a learned potential (OrbMol-v2) plus a model of solvation, 3 runs (11 to 23 atoms): 63 to 1,086 s each on 16 vCPUs (AMD EPYC).", "convergence of saddles, with the descents to their ends, by B3LYP-D4 in C-PCM water, in PySCF, 7 runs (23 atoms): 128 to 1,459 s each on 8 vCPUs (AMD EPYC, Intel Xeon).", "relaxation of the lowest candidates by B3LYP-D4 in C-PCM water, in PySCF, 6 runs (23 atoms): 43 to 493 s each on 8 vCPUs (AMD EPYC).", "vibrations by B3LYP-D4 in C-PCM water, in PySCF, 10 runs (11 to 23 atoms): 109 to 1,137 s each on 16 vCPUs (AMD EPYC, Intel Xeon).", "def2-TZVPD single points in PySCF, in four functionals in SMD water, and in ωB97M-V also in C-PCM and a vacuum, 17 runs (3 to 23 atoms): 18 to 1,138 s each on 4 vCPUs (AMD EPYC, Intel Xeon).", "relaxation of the lowest candidates by B3LYP-D4 in C-PCM water, in PySCF, 5 runs (3 to 12 atoms): 17 to 259 s each on 4 vCPUs (AMD EPYC).", "vibrations by B3LYP-D4 in C-PCM water, in PySCF, 4 runs (3 to 12 atoms): 7 to 235 s each on 4 vCPUs (AMD EPYC, Intel Xeon).", "search by a learned potential (OrbMol-v2) plus a model of solvation, 3 runs (3 to 9 atoms): 10 to 168 s each on 4 vCPUs (AMD EPYC)."]}